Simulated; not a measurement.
{"formula": "BaLaMgSbO6", "space_group": "F-43m", "property": "relaxed structure and formation energy", "method": {"name": "r²SCAN", "program": "dft", "known_error": "On oxides and halides in our tests, it missed measured formation enthalpies by 0.07 eV per atom and volumes by 1% on average. Its competing phases and elements may have used any of our builds. Put on one zero, their energies agreed within 0.13 meV per atom in nine of ten, but about one magnetic run in fifty ended in another state."}, "notes": ["A learned potential took the relaxation's first steps, and DFT finished it. No distortion of lower symmetry was looked for, except any that an order of spins or orbitals brings, so the crystal may be unstable against one.", "The values with spin–orbit coupling rest on a further run, with no atom moved. All the others leave it out.", "The hull is built from a list of measured and predicted phases of these elements, in the same method. Most of those were relaxed by a learned potential and then loosely by DFT, which in a few left the potential's cell as it was.", "The gap in r²SCAN is typically 20 to 30% too narrow, by our tests."], "values": {"formation_energy_eV_per_atom": -2.798, "energy_above_hull_meV_per_atom": 50, "cohesive_energy_eV_per_atom": 5.53, "band_gap_eV": 3.94, "gap_is_direct": false, "least_direct_gap_eV": 3.97, "density_g_per_cm3": 6.63, "volume_Å3_per_atom": 12.98, "magnetic_order": "none", "formation_energy_with_spin_orbit_eV_per_atom": -2.794, "band_gap_with_spin_orbit_eV": 3.85, "least_direct_gap_with_spin_orbit_eV": 3.91, "dimensions_of_bonding": 3, "is_polar": false, "nearest_neighbours_Å": {"Sb–O": 1.97, "Mg–O": 2.05, "Ba–O": 2.84, "La–O": 2.84}, "neighbours": {"Ba": "12 O at 2.84 Å [BaO₁₂ cuboctahedron]", "La": "12 O at 2.84 Å [LaO₁₂ cuboctahedron]", "Mg": "6 O at 2.05 Å [MgO₆ octahedron]", "Sb": "6 O at 1.97 Å [SbO₆ octahedron]", "O": "1 Sb at 1.97 Å, 1 Mg at 2.05 Å, 2 La at 2.84 Å and 2 Ba at 2.84 Å"}, "shortest_distances_of_other_pairs_Å": {"Ba–Mg": 3.48, "Ba–Sb": 3.48, "La–Mg": 3.48, "La–Sb": 3.48}, "lowest_mixture_of_other_formulas": [{"formula": "Ba3MgSb2O9", "space_group": "P6_3/mmc", "share_of_atoms": 0.5, "formation_energy_eV_per_atom": -2.533, "structure_is_from": "the Materials Project"}, {"formula": "La3Mg2SbO9", "space_group": "P2_1/c", "share_of_atoms": 0.5, "formation_energy_eV_per_atom": -3.11, "structure_is_by_analogy": true}], "energy_above_that_mixture_meV_per_atom": 23}, "structure": {"cell": {"a": 8.038}, "sites": [["Ba", "4a", 0, 0, 0], ["La", "4b", 0.5, 0.5, 0.5], ["Mg", "4c", 0.25, 0.25, 0.25], ["Sb", "4d", 0.75, 0.75, 0.75], ["O", "24g", 0.5048, 0.25, 0.25]], "relaxed_in": "r²SCAN", "before_relaxation": {"source": "a calculated one from the Alexandria database", "space_group": "F-43m", "cell": {"a": 8.122}, "sites": [["Ba", "4a", 0, 0, 0], ["La", "4b", 0.5, 0.5, 0.5], ["Mg", "4c", 0.25, 0.25, 0.25], ["Sb", "4d", 0.75, 0.75, 0.75], ["O", "24g", 0.5044, 0.25, 0.25]]}}, "notes_on_the_results": {"notes": ["Through its 12 O, Ba shares faces with 6 La, 4 Mg and 4 Sb, and corners with 12 Ba. Through its 12 O, La shares faces with 6 Ba, 4 Mg and 4 Sb, and corners with 12 La. Through its 6 O, Mg shares faces with 4 Ba and 4 La, and corners with 6 Sb. Through its 6 O, Sb shares faces with 4 Ba and 4 La, and corners with 6 Mg.", "The formation energy is relative to bcc Ba, double hcp La, hcp Mg, rhombohedral Sb and O₂ molecules.", "The crystal lies 50 meV per atom above another structure of this formula, one from our own calculations in space group P2_1/m. That structure has a formation energy of −2.849 eV per atom and 13.1 Å³ per atom, and is listed with 20 atoms in its primitive cell. On its own mesh of k-points, that structure's gap is 4.2 eV in r²SCAN.", "No moments survive from a start with parallel spins.", "The band gap is indirect, from Γ to L. The least direct gap lies at Γ."]}, "run_times": {"relaxation_and_ground_state": ["The learned potential PET-MAD, first guess at the structure, which DFT may not use (10 atoms): 9 s on 4 vCPUs (AMD EPYC).", "r²SCAN single point, 3 runs (10 atoms): from 6 s (4×4×4 k-mesh) to 8 s (7×7×7 k-mesh) on 4 vCPUs (AMD EPYC), summing to 22 s.", "r²SCAN relaxation (10 atoms, 4×4×4 k-mesh, 5 steps): 5 s on 4 vCPUs (AMD EPYC).", "r²SCAN single point with band energies, 2 runs (10 atoms, 4×4×4 k-mesh): 9 s (bands at 17 k-points) and 10 s (bands at 33 k-points) on 4 vCPUs (AMD EPYC).", "r²SCAN+SOC single point with band energies (10 atoms, 4×4×4 k-mesh, bands at 8 k-points): 15 s on 4 vCPUs (AMD EPYC).", "Together these used 4.7 vCPU-minutes."]}}